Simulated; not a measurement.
{"formula": "HfZrAg4", "space_group": "P4/mmm", "property": "orbital make-up of the electronic states", "method": {"name": "r²SCAN, with Löwdin's projections of the states", "program": "our DFT code", "known_error": "In our tests on 61 crystals, our DFT code and VASP agreed within 0.05 eV on a centre and 1 point on a share nine times in ten, but another choice of orbitals often changes a share by 10 to 60% of itself, and typically moves a centre by 0.1 eV, or by 0.3 for an early metal's d and 0.7 for a metal's p."}, "notes": ["Our DFT code projects the states on free atoms' orbitals, made orthogonal by Löwdin's method, and our own script averages over energy, so counts and shares are approximate.", "A shell's centre is the mean energy of the middle 80% of its filled states, over all its element's atoms, and its marks are the means around their 10% and 90% points. Its count includes its share of the bonds, so a formally empty shell has one too.", "Energies are from the Fermi level, and states are counted down to −12 eV, or −17 for Hf 5d and Zr 4d. A shell may have gaps between its marks, so its centre is a mean and needn't be a level. Weight in a distant band can pull a mark far out, and the centre too.", "Densities of states are of both spins, and are converged to about 5%, except beside narrow peaks and in dips. Those at the Fermi level are averaged over about 0.1 eV, so beside a steep edge they take in its tail.", "The rest of the states lies in shells that aren't named, such as most elements' outer s, or in no orbital, as between the atoms. Most metals' empty p shells aren't projected on, so their neighbours' counts and shares take in part of that weight.", "These states are calculated without spin–orbit coupling, which would split Hf 5d."], "caution": "The crystal's structure or ground state is in some doubt; see the notes after the results.", "values": {"filled_shells": {"Hf 5d": {"electrons_per_atom": 3.2, "centre_eV": -2.58, "lower_mark_eV": -6.4, "upper_mark_eV": -0.5}, "Zr 4d": {"electrons_per_atom": 3.2, "centre_eV": -2.25, "lower_mark_eV": -6.1, "upper_mark_eV": -0.5}, "Ag 4d": {"electrons_per_atom": 9.7, "centre_eV": -5.71, "lower_mark_eV": -6.7, "upper_mark_eV": -4.6}}, "states_at_the_fermi_level_per_eV_per_atom": 0.31, "mean_states_per_eV_per_atom_in_ranges_from_the_fermi_level": {"−1.5 to 0 eV": 0.43, "−0.3 to 0 eV": 0.27, "0 to 0.3 eV": 0.42, "0 to 1.5 eV": 0.85}, "shares_at_the_fermi_level_percent": {"Zr 4d": 37, "Hf 5d": 36, "Ag 4d": 8, "the rest": 20}, "states_at_the_fermi_level_per_eV_per_atom_of_its_element": {"Hf 5d": 0.66, "Zr 4d": 0.69, "Ag 4d": 0.036}}, "structure": {"cell": {"a": 3.519, "c": 9.035}, "sites": [["Hf", "1a", 0, 0, 0], ["Zr", "1d", 0.5, 0.5, 0.5], ["Ag", "2g", 0, 0, 0.3247], ["Ag", "2h", 0.5, 0.5, 0.1689]], "relaxed_in": "r²SCAN", "starting_structure": "a calculated one from the Open Quantum Materials Database"}, "ground_state": {"method": "r²SCAN", "program": "our DFT code", "energy_above_hull_meV_per_atom": 62, "magnetic_order": "ferrimagnetic", "kind_of_order_is_decided_in_this_method": false}, "notes_on_the_results": {"notes": ["Within 1.5 eV of the Fermi level the density of states, per eV and atom and averaged over about 0.1 eV, is highest (1.46) at +0.95 eV. Within 1.5 eV of the Fermi level it is lowest (0.25) at −0.25 eV.", "The remaining notes are on the crystal's structure and ground state.", "The magnetic order is undecided, since the lowest states are too close to rank with confidence. DFT often gives a metal weak moments that the real one lacks, so this one's may not be real."]}, "run_times": {"this_property": ["Our DFT code, r²SCAN single point with density of states (6 atoms, 400 k-points, 2,888-point k-mesh for the density of states, spin-polarised): 33 s on 16 vCPUs (AMD EPYC)."]}}